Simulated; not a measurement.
{"formula": "Nb3ZnC", "space_group": "Cmcm", "property": "relaxed structure and formation energy", "method": {"name": "r²SCAN", "program": "dft", "known_error": "On alloys and other crystals with few anions or none in our tests, it missed measured formation enthalpies by 0.05 eV per atom and volumes by 1.5% on average. Its competing phases and elements may have used any of our builds. Put on one zero, their energies agreed within 0.13 meV per atom in nine of ten, but about one magnetic run in fifty ended in another state."}, "notes": ["A learned potential took the relaxation's first steps, and DFT finished it. No distortion of lower symmetry was looked for, except any that an order of spins or orbitals brings, so the crystal may be unstable against one.", "The hull is built from a list of measured and predicted phases of these elements, in the same method. Most of those were relaxed by a learned potential and then loosely by DFT, which in a few left the potential's cell as it was.", "In our tests the cohesive energies of 22 transition metals missed by 0.4 eV per atom on average, and a compound carries its elements' errors in proportion.", "The states at the Fermi level are averaged over about 0.1 eV.", "A label such as Nb1 counts that element's sites, in the structure's order.", "The formation energy is relative to bcc Nb, hcp Zn and graphite.", "Our list of phases has no other structure of this formula, so none was compared."], "values": {"formation_energy_eV_per_atom": -0.399, "energy_above_hull_meV_per_atom": 31, "cohesive_energy_eV_per_atom": 6.08, "band_gap_eV": 0.0, "states_at_fermi_level_per_eV_per_atom": 0.59, "unenhanced_sommerfeld_coefficient_mJ_per_K2_per_mol_of_atoms": 1.38, "density_g_per_cm3": 7.98, "volume_Å3_per_atom": 14.83, "magnetic_order": "none", "dimensions_of_bonding": 3, "is_polar": false, "nearest_neighbours_Å": {"Nb–C": 2.19, "Nb–Zn": 2.66}, "neighbours": {"Nb1": "2 C at 2.19 Å (151° apart), 3 Zn (2 at 2.66 and 1 at 3.28 Å) and 10 Nb (4 at 3.06, 4 at 3.13 and 2 at 3.24 Å)", "Nb2": "2 C at 2.19 Å (96° apart), 3 Zn (2 at 2.71 and 1 at 2.82 Å) and 10 Nb at 2.93 to 3.43 Å", "Zn": "9 Nb (8 at 2.66 to 2.82 and 1 at 3.28 Å) and 2 Zn at 3.24 Å", "C": "6 Nb at 2.19 Å [CNb₆ octahedron, angles 84 to 96°]"}, "lowest_mixture_of_other_formulas": [{"formula": "Nb2C", "space_group": "Pnma", "share_of_atoms": 0.6, "formation_energy_eV_per_atom": -0.591, "structure_is_from": "the Materials Project"}, {"formula": "Nb6Zn7", "space_group": "R-3m", "share_of_atoms": 0.371, "formation_energy_eV_per_atom": -0.204, "structure_is_from": "the Materials Project"}, {"formula": "Nb", "share_of_atoms": 0.029}], "energy_above_that_mixture_meV_per_atom": 31}, "structure": {"cell": {"a": 3.242, "b": 10.77, "c": 8.491}, "sites": [["Nb", "4c", 0, 0.0502, 0.25], ["Nb", "8f", 0, 0.3693, 0.0483], ["Zn", "4c", 0, 0.7461, 0.25], ["C", "4a", 0, 0, 0]], "relaxed_in": "r²SCAN", "before_relaxation": {"source": "a calculated one, made by putting other elements into a structure from the Materials Project or the Crystallography Open Database and relaxing it with the learned potential PET-OMat", "space_group": "Cmcm", "cell": {"a": 3.272, "b": 10.734, "c": 8.563}, "sites": [["Nb", "4c", 0, 0.0453, 0.25], ["Nb", "8f", 0, 0.3688, 0.0486], ["Zn", "4c", 0, 0.7456, 0.25], ["C", "4a", 0, 0, 0]]}}, "notes_on_the_results": {"notes": ["No lower state came from starting with parallel or opposed spins."]}, "run_times": {"relaxation_and_ground_state": ["The learned potential PET-MAD, first guess at the structure, which DFT may not use (10 atoms): 12 s on 4 vCPUs (Intel Xeon).", "r²SCAN single point, 12 runs: from 7 s (10 atoms, 80 k-points, spin-polarised) to 57 s (20 atoms, 144 k-points, spin-polarised, light settings) on 4 vCPUs, summing to 5.2 min.", "r²SCAN relaxation, 2 runs (10 atoms): 19 s (288 k-points, 7 steps) and 28 s (600 k-points, 5 steps) on 4 vCPUs (AMD EPYC).", "r²SCAN single point with band energies (10 atoms, 288 k-points, bands at 274 k-points): 6 s on 16 vCPUs (AMD EPYC).", "Together these used 26 vCPU-minutes."]}}